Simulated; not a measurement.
{"formula": "Ca3Pt4Al7", "space_group": "C2/m", "property": "Bader charges", "method": {"name": "r²SCAN, with Bader's analysis of the density", "program": "our DFT code", "known_error": "In our tests on over 100 crystals, our DFT code's and VASP's mean charges of an element differed by 0.01 e in the median, and by about 0.3 e at most, in perchlorates, where our DFT code's match a calculation with all the electrons."}, "notes": ["Sites are numbered by element in the order of the structure's list, and are given only where an element's atoms differ by 0.05 e or more.", "A Bader charge is not an oxidation state: in a salt it's usually smaller, and in an alloy it also counts how the atoms share the space.", "Our own script averages the atoms' charges, and gives any maximum of the density on a bond between two like atoms of a non-metal or metalloid to those atoms.", "Electrons between the atoms, as in an electride, count as an atom's unless the density has a maximum there.", "The values leave out spin–orbit coupling."], "structure": {"cell": {"a": 15.522, "b": 4.278, "c": 9.389, "beta": 124}, "sites": [["Ca", "2a", 0, 0, 0], ["Ca", "4i", 0.3053, 0, 0.3003], ["Pt", "4i", 0.1151, 0, 0.8347], ["Pt", "4i", 0.3386, 0, 0.7141], ["Al", "2c", 0, 0, 0.5], ["Al", "4i", 0.1558, 0, 0.4236], ["Al", "4i", 0.3171, 0, 0.9758], ["Al", "4i", 0.497, 0, 0.704]], "relaxed_in": "r²SCAN", "starting_structure": "a calculated one from the Alexandria database"}, "values": {"mean_charges_e": {"Ca": 1.37, "Pt": -3.35, "Al": 1.33}, "charges_of_unlike_sites_e": {"Ca1": 1.44, "Ca2": 1.34, "Pt1": -3.41, "Pt2": -3.29, "Al1": 0.57, "Al2": 1.33, "Al3": 1.67, "Al4": 1.36}, "mean_basin_volumes_Å3": {"Ca": 12.9, "Pt": 36.0, "Al": 10.8}}, "ground_state": {"method": "r²SCAN", "program": "our DFT code", "energy_above_hull_meV_per_atom": 48, "magnetic_order": "none"}, "run_times": {"this_property": ["Our DFT code, r²SCAN single point with Bader charges (14 atoms, 400 k-points): 22 s on 16 vCPUs (AMD EPYC)."]}}